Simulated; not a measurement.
{"formula": "CsPaH2Br8", "space_group": "P-1", "property": "orbital make-up of the electronic states", "method": {"name": "r²SCAN+rVV10, with Löwdin's projections of the states", "program": "our DFT code", "known_error": "In our tests on 61 crystals, our DFT code and VASP agreed within 0.05 eV on a centre and 1 point on a share nine times in ten, but another choice of orbitals often changes a share by 10 to 60% of itself, and typically moves a centre by 0.1 eV, or by 0.3 for an early metal's d and 0.7 for a metal's p."}, "notes": ["Our DFT code projects the states on free atoms' orbitals, made orthogonal by Löwdin's method, and our own script averages over energy, so counts and shares are approximate.", "A shell's centre is the mean energy of the middle 80% of its filled states, over all its element's atoms, and its marks are the means around their 10% and 90% points. Its count includes its share of the bonds, so a formally empty shell has one too.", "Energies are from the valence-band top, and states are counted down to −12 eV, or −17 for Cs 5p, Pa 6d and Br 4p. A shell may have gaps between its marks, so its centre is a mean and needn't be a level. Weight in a distant band can pull a mark far out, and the centre too.", "In reality the 5f states of Pa are much changed by spin–orbit coupling and by correlation, which are left out, so their figures are only a rough guide.", "The shares of the highest filled and the lowest empty state are means over any states that are degenerate with them. Those within 0.3 eV can differ, since a flatter band nearby can outweigh that state.", "The rest of the states lies in shells that aren't named, such as most elements' outer s, or in no orbital, as between the atoms. Most metals' empty p shells aren't projected on, so their neighbours' counts and shares take in part of that weight.", "The empty d shell of Cs isn't projected on, so the other atoms' shares take in part of that weight.", "The d shell of Pa is wide enough to take in part of the neighbours' states, so its weight in the filled states can be too high.", "These states are calculated without spin–orbit coupling, which would split Br 4p and Cs 5p.", "The remaining notes are on the crystal's structure and ground state.", "Few compounds of Pa have been made, so a missing competing phase is likelier than usual.", "Where empty 5f levels set the gap, that in r²SCAN+rVV10 can be far narrower than a hybrid functional's, and we haven't tested it against measurement.", "With spin–orbit coupling a gap in r²SCAN+rVV10 is usually too narrow, so it needn't be nearer the real one than the gap without."], "caution": "The crystal's structure or ground state is in some doubt; see the notes after the results.", "values": {"filled_shells": {"Cs 5p": {"electrons_per_atom": 6.0, "centre_eV": -6.51, "lower_mark_eV": -6.5, "upper_mark_eV": -6.5}, "Pa 6d": {"electrons_per_atom": 2.6, "centre_eV": null, "lower_mark_eV": null, "upper_mark_eV": -1.4}, "Pa 5f": {"electrons_per_atom": 1.6, "centre_eV": -0.94, "lower_mark_eV": -1.5, "upper_mark_eV": -0.5}, "H 1s": {"electrons_per_atom": 0.5, "centre_eV": -4.65, "lower_mark_eV": -4.7, "upper_mark_eV": -4.2}, "Br 4p": {"electrons_per_atom": 5.2, "centre_eV": -1.27, "lower_mark_eV": -3.1, "upper_mark_eV": -0.3}}, "shares_within_0.3_eV_of_the_valence_band_top_percent": {"Br 4p": 98, "Pa 5f": 1, "the rest": 1}, "shares_within_0.3_eV_of_the_conduction_band_bottom_percent": {"Pa 5f": 94, "Br 4p": 5, "the rest": 1}, "shares_of_the_highest_filled_state_percent": {"Br 4p": 99}, "shares_of_the_lowest_empty_state_percent": {"Pa 5f": 100}}, "structure": {"cell": {"a": 6.835, "b": 6.716, "c": 9.487, "alpha": 91.53, "beta": 61.3, "gamma": 81.43}, "sites": [["Cs", "1a", 0, 0, 0], ["Pa", "1b", 0, 0, 0.5], ["H", "2i", 0.444, 0.3956, 0.7264], ["Br", "2i", -0.0004, 0.3223, 0.6757], ["Br", "2i", 0.3215, 0.7766, 0.5525], ["Br", "2i", 0.3264, 0.1108, 0.2255], ["Br", "2i", 0.3223, 0.4511, 0.8987]], "relaxed_in": "r²SCAN+rVV10", "starting_structure": "a calculated one from the Alexandria database"}, "ground_state": {"method": "r²SCAN+rVV10", "program": "our DFT code", "energy_above_hull_meV_per_atom": 8, "magnetic_order": "none"}, "notes_on_the_results": {"notes": ["Part of Pa 6d lies far down, among the s bands, which pull its lower mark down to −13.6 eV, and can pull its centre too, which comes out at −3.85 eV, so neither is given as a value.", "The highest energy at which Cs 5p holds most of the states is −6.45 eV, and the next band begins 1.65 eV above that.", "The remaining notes are on the crystal's structure and ground state.", "The crystal's relaxation moved far from the starting structure.", "The crystal's strongest bonds, judged by their lengths, formed chains before its relaxation, and now form a three-dimensional network."]}, "run_times": {"this_property": ["Our DFT code, r²SCAN+rVV10 single point with density of states (12 atoms, 48 k-points, 567-point k-mesh for the density of states): 92 s on 16 vCPUs (Intel Xeon)."]}}